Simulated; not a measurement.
{"formula": "BaAl2Si2", "space_group": "Cmcm", "property": "Bader charges", "method": {"name": "r²SCAN, with Bader's analysis of the density", "program": "our DFT code", "known_error": "In our tests on over 100 crystals, our DFT code's and VASP's mean charges of an element differed by 0.01 e in the median, and by about 0.3 e at most, in perchlorates, where our DFT code's match a calculation with all the electrons."}, "notes": ["A Bader charge is not an oxidation state: in a salt it's usually smaller, and in an alloy it also counts how the atoms share the space.", "Our own script averages the atoms' charges, and gives any maximum of the density on a bond between two like atoms of a non-metal or metalloid to those atoms.", "Electrons between the atoms, as in an electride, count as an atom's unless the density has a maximum there.", "The remaining notes are on the crystal's structure and ground state.", "A real form can lie above another if it is made at high pressure or temperature. DFT can also misrank two forms, as r²SCAN puts rutile above anatase, and hcp Co above bcc."], "structure": {"cell": {"a": 4.323, "b": 10.796, "c": 10.269}, "sites": [["Ba", "4c", 0, 0.0854, 0.25], ["Al", "8f", 0, 0.3783, 0.0338], ["Si", "8f", 0, 0.2005, 0.6331]], "relaxed_in": "r²SCAN", "starting_structure": "a calculated one from the Materials Project"}, "values": {"mean_charges_e": {"Ba": 1.27, "Al": 1.08, "Si": -1.71}, "mean_basin_volumes_Å3": {"Ba": 27.3, "Al": 15.4, "Si": 30.8}}, "ground_state": {"method": "r²SCAN", "program": "our DFT code", "energy_above_hull_meV_per_atom": 64, "magnetic_order": "none"}, "notes_on_the_results": {"notes": ["The remaining notes are on the crystal's structure and ground state.", "The crystal lies 64 meV per atom above another structure of this formula, a measured one (COD 4308097) in space group Pnma."]}, "run_times": {"this_property": ["Our DFT code, r²SCAN single point with Bader charges (10 atoms, 384 k-points): 24 s on 4 vCPUs (AMD EPYC)."]}}